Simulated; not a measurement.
{"formula": "RbGdS2", "space_group": "R-3m", "property": "band gap and magnetic moments under pressure", "method": {"name": "r²SCAN+rVV10, from cells of slightly less and more volume with the shape and atoms relaxed, at 0 K", "program": "dft", "known_error": "In our tests of r²SCAN on nine mostly stiff crystals without moments, the gap's dE/d ln V was on average 1.0 eV from the measured one and its dE/dP 7 meV per GPa, though a soft crystal's error per GPa can be many times that, and those tests say nothing of a magnet's slopes."}, "notes": ["The remaining notes are on the crystal's structure and ground state.", "The gap in r²SCAN+rVV10 is typically 20 to 30% too narrow, by our tests.", "r²SCAN+rVV10 can choose the wrong magnetic order, or give one to a crystal that really has none."], "values": {"gap_slope_with_pressure_meV_per_GPa": -44.8, "gap_slope_with_log_volume_eV": 2.12, "least_direct_gap_slope_with_log_volume_eV": 1.72, "log_moment_slope_with_log_volume": 0.01, "hydrostatic_bulk_modulus_GPa": 47.2}, "structure": {"cell": {"a": 4.091, "c": 22.829}, "sites": [["Rb", "3a", 0, 0, 0], ["Gd", "3b", 0, 0, 0.5], ["S", "6c", 0, 0, 0.2318]], "relaxed_in": "r²SCAN+rVV10", "starting_structure": "a measured one from the Crystallography Open Database"}, "ground_state": {"method": "r²SCAN+rVV10", "program": "dft", "energy_above_hull_meV_per_atom": 0, "band_gap_eV": 2.63, "magnetic_order": "antiferromagnetic"}, "notes_on_the_results": {"notes": ["With 2% less and more volume (steps of 0.02 in ln V), and the shape and atoms relaxed, in the same magnetic order, the pressure changes by +0.99 and −0.90 GPa, which is a bulk modulus of 47.2 GPa. Each 1% of volume changes a by 0.32% and c by 0.36%.", "The r²SCAN+rVV10 gap changes by −44 meV when squeezed and by +41 meV when stretched, so dE/d ln V is 2.12 eV and dE/dP is −44.8 meV per GPa.", "The least direct gap changes by −35 meV when squeezed and by +33 meV when stretched, so its dE/d ln V is 1.72 eV and its dE/dP is −36.4 meV per GPa.", "The integral of the spin density's size, which is 1.78 μB per atom, changes by −0.02% when squeezed and by +0.02% when stretched, so d ln m/d ln V is 0.01."]}, "run_times": {"this_property": ["r²SCAN+rVV10 relaxation in a fixed cell, 7 runs (8 atoms, 200 k-points, spin-polarised): from 20 s (2 steps) to 42 s (3 steps) on 16 vCPUs (Intel Xeon), summing to 3.2 min.", "r²SCAN+rVV10 single point with band energies, 3 runs (8 atoms, 200 k-points, spin-polarised): from 14 s (bands at 29 k-points) to 22 s (bands at 53 k-points) on 16 vCPUs (Intel Xeon), summing to 55 s.", "Together these used 67 vCPU-minutes."]}}